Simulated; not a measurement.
{"formula": "SrY2O4", "space_group": "Pnma", "property": "point defect", "of": {"defect": "La on Sr's site"}, "method": {"name": "HSE06 supercell at one k-point, with the atoms relaxed from where r²SCAN left them after a search in PBEsol, and corrected for its size, with r²SCAN's changes of energy in a larger supercell of 168 atoms", "program": "VASP 6.6.1, with our DFT code for the band gap and the permittivities, and pydefect 0.10.1 for the correction", "known_error": "Twenty donors' levels were 0.13 eV from measured ones on average, but the eight deeper than 0.1 eV were 0.3 off and the worst 1.2; those tests had no larger supercell and no relaxation in the hybrid."}, "notes": ["Charges from +1 to −1 were calculated, in a supercell of 84 atoms whose images lie 10.1 Å apart. There, at one mean-value k-point, away from Γ, VASP relaxed 19 defect structures with PBEsol, and then, with r²SCAN, the best at each charge that the defect held. A relaxation stops, often at its first step in the second functional, once it is predicted to gain under 4 meV more in the first or 8 meV in the second, and that gain is counted. One that runs out of steps may have up to 50 meV left. The size correction (after Kumagai and Oba) uses a static permittivity of 17 to 22 by axis.", "Only the nearest neighbours are listed, so longer bonds may be left out.", "The remaining notes are on the crystal's structure and ground state.", "The gap in r²SCAN is typically 20 to 30% too narrow, by our tests."], "caution": "Some of these results are doubtful; see the notes after them.", "values": {"host_band_gap_eV": 5.34, "stable_charges": null, "transition_levels": [{"charges": "+1/0", "above_valence_band_eV": null, "below_conduction_band_eV": null}, {"charges": "0/-1", "above_valence_band_eV": null, "below_conduction_band_eV": null}]}, "structure": {"cell": {"a": 10.072, "b": 3.409, "c": 11.92}, "sites": [["Sr", "4c", 0.2472, 0.25, 0.1496], ["Y", "4c", 0.0769, 0.25, 0.3879], ["Y", "4c", 0.0771, 0.25, 0.8895], ["O", "4c", 0.075, 0.25, 0.5773], ["O", "4c", 0.2886, 0.25, 0.8249], ["O", "4c", 0.3742, 0.25, 0.5199], ["O", "4c", 0.4853, 0.25, 0.2839]], "relaxed_in": "r²SCAN", "starting_structure": "a measured one from the Crystallography Open Database"}, "ground_state": {"method": "r²SCAN", "program": "our DFT code", "energy_above_hull_meV_per_atom": 0, "magnetic_order": "none"}, "notes_on_the_results": {"notes": ["VASP then relaxed the perfect cell and four of the defect's structures in HSE06, on the same lattice. The perfect cell's atoms moved by up to 0.02 Å, which gained 0.03 eV, and the defect's structures were given the same moves beforehand. The valence-band top is the perfect cell's highest level, moved by r²SCAN's step from its k-point to the true top. The gap of 5.34 eV is HSE06's by our DFT code on r²SCAN's structure, plus the 0.03 eV by which relaxing widened it at the cell's k-point.", "The study in r²SCAN has these doubts. At a charge of 0 the electron settles on La, whose empty 4f levels r²SCAN puts too low, so that charge's energy and levels aren't settled. The hybrid started only from its structures, so a level beside a charge of 0 isn't settled here either.", "With r²SCAN, VASP also relaxed the states that are stable or nearly so in a larger supercell, of 168 atoms whose images lie 14.4 Å apart, and corrected them likewise. That changed their energies by −0.01 eV at +1, +0.01 eV at 0 and +0.02 eV at −1. HSE06 wasn't run in that cell, and its energies at those charges are given the same changes.", "As the Fermi level rises through the gap, the defect's charge seems to go from +1 to 0, then −1. (+1/0) isn't settled: at a charge of 0, the study in r²SCAN, with self-interaction taken out, traps its electron, and the hybrid binds it less than that study does, and by under 0.6 eV if at all, starting from a structure from that study. Whatever that state's energy, the charges +1 and −1 cross 5.16 eV above the valence-band top and 0.18 eV below the conduction-band bottom, so the donor level is at least that deep. (0/−1) isn't settled: at a charge of 0, the study in r²SCAN, with self-interaction taken out, traps its electron, and the hybrid binds it less than that study does, and by under 0.6 eV if at all, starting from a structure from that study. The charge of −1 may not be stable at all, since the state at a charge of 0 may lie lower.", "Counting from the valence-band top, the study from r²SCAN's energies, in HSE06's gap of 5.31 eV on r²SCAN's structure, has (+1/0) at 4.73 eV. That study's energy at a charge of 0 isn't plain r²SCAN's, whose self-interaction tends to spread a carrier. The trapped electron's energy is taken from its orbital, as calculated in the same structure without that carrier. Not all of that study's levels are settled.", "At a charge of +1, it has 8 O at 2.50 to 2.77 Å, where Sr had 8 O at 2.60 to 2.89 Å. At a charge of −1, it has 8 O at 2.64 to 2.77 Å, where Sr had 8 O at 2.60 to 2.89 Å.", "The defect's own relaxation in HSE06 gained 0.00 eV at +1 and 0.02 eV at −1. With self-interaction taken out, the study in r²SCAN traps an electron 0.58 eV from the conduction-band bottom, at a charge of 0. Methods can differ by half an eV or more on such a carrier, even on one structure.", "Where La has a partly filled d or f shell, its levels are less sure, since its starting structures and spins come from semilocal functionals, and a hybrid too can misplace such a shell. At a charge of −1 the extra electrons spread widely from each of the search's usual starting structures that settled in PBEsol, whose conduction band lies too low. So four distorted starting structures were relaxed again at a k-point where that band lies 0.69 eV higher. The lowest structure that kept those electrons localised was relaxed in r²SCAN at the usual k-point, and kept them there too.", "These further numbers aren't settled. A state at a charge of 0 isn't counted, since a carrier is bound less than in r²SCAN with its self-interaction taken out. If it is counted, then by HSE06's own states, at +1, 0 and −1, (+1/0) lies 0.29 eV below the conduction-band bottom, and (0/−1) lies 0.06 eV below the conduction-band bottom.", "No starting structure put a second electron into the first one's distortion, so a state with two may lie lower than any here, which would deepen its level or add one.", "HSE06 often makes so wide a gap too narrow, by a few tenths of an eV or, in the widest, by over 2 eV, so levels may lie further from one edge or both than is given, and one just inside the true gap may be missed."]}, "run_times": {"this_property": ["Our DFT code, r²SCAN single point (28 atoms, 24 k-points): 5 s on 16 vCPUs (AMD EPYC).", "Our DFT code, HSE06 single point with band energies (28 atoms, 12 k-points, bands at 5 k-points): 2.6 min on 16 vCPUs (AMD EPYC).", "Our DFT code, r²SCAN single point with band energies (28 atoms, 48 k-points, bands at 4 k-points): 25 s on 4 vCPUs (Intel Xeon 6975P-C).", "Our DFT code, r²SCAN DFPT Γ-point phonons, permittivity and Born charges with their ground state (28 atoms, 24 k-points, further k-points of its own for the field's response): 80 s on 16 vCPUs (AMD EPYC).", "pydefect, finite-size charge corrections, 30 runs: 2 to 8 s each on 4 vCPUs, summing to 98 s.", "Its runs, timed or not, include those on the perfect crystal, and the semilocal search for the defect's structures."]}}